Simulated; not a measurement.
{"formula": "La2AuGa7", "space_group": "P4mm", "property": "plasma frequency and Fermi velocity", "method": {"name": "r²SCAN", "program": "The DFT code and BoltzTraP2 26.3.1", "known_error": "In our tests on 28 metals, its plasma frequencies missed the measured ones by 13% in the median and were mostly too high, most of all in the magnets Fe and FeSn, at 1.7 and 2.6 times the measured."}, "notes": ["The sums over the Fermi surface are at 300 K, without spin–orbit coupling. The plasma frequency is Drude's, unscreened. All electrons are taken to have one mean free path λ, which isn't calculated. Correlations that make electrons heavier are left out."], "caution": "Some of these results are doubtful; see the notes after them.", "values": {"plasma_frequency_eV": 3.18, "rms_fermi_velocity_1e5_m_per_s": 5.39, "resistivity_times_mean_free_path_1e-16_ohm_m2": 29.6, "lowest_plasma_frequency_eV": 2.58, "highest_plasma_frequency_eV": 3.44, "resistivity_times_mean_free_path_along_best_axis_1e-16_ohm_m2": 25.9, "resistivity_times_mean_free_path_along_worst_axis_1e-16_ohm_m2": 41.3}, "structure": {"cell": {"a": 4.426, "c": 10.451}, "sites": [["La", "1a", 0, 0, 0], ["La", "1b", 0.5, 0.5, 0.4984], ["Au", "1a", 0, 0, 0.3691], ["Ga", "1a", 0, 0, 0.6095], ["Ga", "1b", 0.5, 0.5, 0.1098], ["Ga", "1b", 0.5, 0.5, 0.8736], ["Ga", "2c", 0.5, 0, 0.243], ["Ga", "2c", 0.5, 0, 0.7443]], "relaxed_in": "r²SCAN", "starting_structure": "a calculated one from the Materials Project"}, "ground_state": {"method": "r²SCAN", "program": "dft", "energy_above_hull_meV_per_atom": 0, "magnetic_order": "none"}, "notes_on_the_results": {"notes": ["The plasma frequency is 3.44 eV in the ab plane and 2.58 along c, with a root mean square of 3.18. On their own k-mesh, these sums have 0.27 states per eV and atom at the Fermi level.", "The resistivity times λ is 25.9 × 10⁻¹⁶ Ω m² in the ab plane and 41.3 along c, with a harmonic mean of 29.6.", "A check of the slopes at some points suggests that the interpolation makes the plasma frequency about 3% too low."]}, "run_times": {"this_property": ["r²SCAN single point with band energies (10 atoms, 256 k-points, bands at 50 k-points): 46 s on 4 vCPUs (AMD EPYC).", "r²SCAN single point with band energies, 19 runs (10 atoms, 256 k-points): from 14 s (bands at 105 k-points) to 1.9 min (bands at 2,005 k-points) on 16 vCPUs (AMD EPYC), summing to 22 min.", "BoltzTraP2, band interpolation and Boltzmann transport, 5 runs (10 atoms, 6 bands): from 3 s (50 irreducible k-points) to 23 s (1,650 irreducible k-points) on 4 vCPUs (Intel Xeon), summing to 47 s.", "BoltzTraP2, band interpolation and Boltzmann transport, 2 runs (10 atoms, 6 bands): 92 s (4,356 irreducible k-points) and 12 min (12,028 irreducible k-points) on 32 vCPUs.", "Together these used 13 vCPU-hours."]}}